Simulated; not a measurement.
{"formula": "PrZnPO", "space_group": "R-3m", "property": "dielectric response", "method": {"name": "r²SCAN perturbation theory, at 0 K", "program": "our DFT code", "known_error": "In our tests against measurements, in r²SCAN, electronic permittivities of main-group and closed-shell compounds were typically 4% too high (65 crystals), and static ones under 20 were 4% off (85, mostly measured at room temperature); in oxides with 4f in the core, three electronic ones were within 7% and four static ones under 30 were 1 to 22% off."}, "notes": ["In our tests on crystals that have gaps under 1.5 eV and no Pb or Bi, the electronic permittivity was up to 40% off.", "The indices and the reflectance, at normal incidence, hold well below the gap and above the vibrations, and the polarisability is by Clausius and Mossotti's relation. A single permittivity is a mean over directions, and the single index and the reflectance follow from the mean electronic permittivity. The principal indices are listed lowest first, and the birefringence is their spread.", "Tensors have x along a and y in the plane of a and b, and a Born tensor is that of the atom at its site's listed position, with a row for each direction of the field.", "The listed frequencies are harmonic, at Γ and transverse, with each degenerate set given once. Stability away from Γ wasn't calculated.", "The remaining notes are on the crystal's structure and ground state.", "Pr is calculated as trivalent, with its 4f electrons held in the core, so their moment and levels are left out. Its PAW file is pslibrary's, regenerated with an added f projector that was set by agreement with VASP.", "Pr's filled 4f level can really lie above the anions' bands, and narrow the gap greatly.", "The gap in r²SCAN is typically 20 to 30% too narrow, by our tests."], "caution": "Some of these results are doubtful; see the notes after them.", "structure": {"cell": {"a": 4.004, "c": 31.35}, "sites": [["Pr", "6c", 0, 0, 0.1182], ["Zn", "6c", 0, 0, 0.304], ["P", "6c", 0, 0, 0.3847], ["O", "6c", 0, 0, 0.195]], "relaxed_in": "r²SCAN", "starting_structure": "a calculated one from the Materials Project"}, "values": {"static_permittivity": 18.0, "electronic_permittivity": 7.88, "ionic_permittivity": 10.1, "refractive_index": 2.81, "principal_refractive_indices": [2.684, 2.867, 2.867], "birefringence": 0.184, "reflectance_below_the_gap": 0.225, "electronic_polarisability_Å3_per_formula_unit": 12.1, "static_permittivity_tensor": [[16.7, 0, 0], [0, 16.7, 0], [0, 0, 20.7]], "electronic_permittivity_tensor": [[8.22, 0, 0], [0, 8.22, 0], [0, 0, 7.2]], "born_charges_e": [{"site": "Pr", "mean": 4.41, "tensor": [[3.97, 0, 0], [0, 3.97, 0], [0, 0, 5.29]]}, {"site": "Zn", "mean": 1.71, "tensor": [[1.94, 0, 0], [0, 1.94, 0], [0, 0, 1.26]]}, {"site": "P", "mean": -2.86, "tensor": [[-3.0, 0, 0], [0, -3.0, 0], [0, 0, -2.59]]}, {"site": "O", "mean": -3.26, "tensor": [[-2.91, 0, 0], [0, -2.91, 0], [0, 0, -3.96]]}], "infrared_active_frequencies_cm-1": [87, 135, 224, 268, 341, 430], "permittivity_that_each_adds": [0.67, 0.38, 3.32, 3.02, 1.93, 0.8], "other_optical_frequencies_cm-1": [76, 111, 132, 182, 278, 318, 395, 418], "highest_polar_longitudinal_frequency_cm-1": 525}, "ground_state": {"method": "r²SCAN", "program": "our DFT code", "energy_above_hull_meV_per_atom": 0, "magnetic_order_without_4f_moments": "none"}, "notes_on_the_results": {"notes": ["The least direct gap is only 1.49 eV in r²SCAN, whose gaps are usually too narrow, so the electronic permittivity and the figures that grow with it may be too large. In our tests r²SCAN's ε∞ was 7% above measurement in GaAs, but 29% in Cu₂O, whose band edge has d states.", "Of the 10.1 that the ions add to the mean permittivity, 3.32 comes from the vibration at 224 cm⁻¹ (kinetic energy 65% P, 21% Zn and 11% O), 3.02 from that at 268 cm⁻¹ (74% P and 24% Zn) and 1.93 from that at 341 cm⁻¹ (90% O). The lowest vibration that adds 0.1 or more is at 87 cm⁻¹ (50% Zn, 35% Pr and 12% P), and adds 0.67. The polar vibrations' mean frequency, weighted by what each adds and taken over inverse squares, is 206 cm⁻¹.", "The lowest optical vibration's kinetic energy is 50% Zn, 28% Pr and 20% P, and the highest one's 80% O and 12% P.", "The structure's symmetry forbids piezoelectricity.", "The remaining notes are on the crystal's structure and ground state.", "Learned potentials relaxed some other structures of this formula and put them higher, and DFT didn't calculate them, so one may still be lower."]}, "run_times": {"this_property": ["Our DFT code, r²SCAN DFPT Γ-point phonons, permittivity and Born charges with their ground state (8 atoms, 169 k-points, 784-point k-mesh for the field's response in a reduced basis, 1,568-point k-mesh for the sum of the electric susceptibility): 5.9 min on 16 vCPUs (AMD EPYC)."]}}